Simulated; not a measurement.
{"formula": "LaMg10Zn2", "space_group": "Fmmm", "property": "Bader charges", "method": {"name": "r²SCAN, with Bader's analysis of the density", "program": "our DFT code", "known_error": "In our tests on over 100 crystals, our DFT code's and VASP's mean charges of an element differed by 0.01 e in the median, and by about 0.3 e at most, in perchlorates, where our DFT code's match a calculation with all the electrons."}, "notes": ["A Bader charge is not an oxidation state: in a salt it's usually smaller, and in an alloy it also counts how the atoms share the space.", "Our own script averages the atoms' charges, and gives any maximum of the density on a bond between two like atoms of a non-metal or metalloid to those atoms.", "Electrons between the atoms, as in an electride, count as an atom's unless the density has a maximum there."], "caution": "Some of these results are doubtful; see the notes after them.", "values": {"mean_charges_e": {"La": 1.07, "Mg": null, "Zn": -2.61}, "mean_basin_volumes_Å3": {"La": 29.1, "Mg": 13.9, "Zn": 40.5}, "electrons_outside_the_atoms_per_formula_unit": null}, "structure": {"cell": {"a": 5.709, "b": 14.207, "c": 14.254}, "sites": [["La", "4a", 0, 0, 0], ["Mg", "8d", 0.25, 0, 0.25], ["Mg", "16m", 0, 0.1125, 0.3966], ["Mg", "16m", 0, 0.1805, 0.1691], ["Zn", "8e", 0.25, 0.25, 0]], "relaxed_in": "r²SCAN", "starting_structure": "a calculated one from the Alexandria database"}, "ground_state": {"method": "r²SCAN", "program": "our DFT code", "energy_above_hull_meV_per_atom": 7, "magnetic_order": "none"}, "notes_on_the_results": {"notes": ["The density has maxima away from the nuclei, whose 4.13 electrons per formula unit belong to no atom.", "Some are so faint that a small change of the density could remove them. Mg has +0.83 e with them and about +0.42 without, so its charge is not settled.", "The basins leave out 14% of the cell, where the density is under 0.001 electrons per bohr³ or belongs to no atom."]}, "run_times": {"this_property": ["Our DFT code, r²SCAN single point with Bader charges (13 atoms, 320 k-points): 30 s on 16 vCPUs (AMD EPYC)."]}}